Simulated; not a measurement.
{"formula": "CsK2V3F12", "space_group": "P-1", "property": "magnetic ordering temperature, exchange couplings and magnons", "method": {"name": "r²SCAN+U (U = 1 eV on V) fit to collinear orders' energies, with a classical Monte Carlo", "program": "The DFT code and UppASD 6.0.2", "known_error": "On oxides and fluorides with a U it was mostly too low, and came within a quarter of the measured ordering temperature for 7 of 9 in our first test but only 1 of 11 in a second, where it gave 0.1 to 2 times the measured one, and it was far too high for a ferromagnetic iodide."}, "notes": ["These values belong to the calculated collinear order, which may well not be the real one, and another order would have others.", "The couplings are from the energies of collinear orders, with the relaxed crystal held. 25 runs were made, in cells of up to 36 atoms. The k-meshes have 18 to 36 points.", "The Curie–Weiss temperature is much rougher than an ordering temperature, and can have the wrong sign where couplings compete.", "A coupling's neighbours are the number of such pairs that an atom of its first site has, on average.", "With the same couplings, quantum spins S would have mean-field and Curie–Weiss temperatures (S + 1)/S times as large as these classical ones.", "With a U the couplings and magnons may still be too strong. Classical spins order too low, which can hide that in the temperature.", "An element's sites are numbered as they come in the structure.", "The remaining notes are on the crystal's structure and ground state.", "The crystal's structure is within 0.1 Å of space group C2/m.", "In our tests on five chlorides and bromides, the gap in r²SCAN with a U was up to 1.5 eV too narrow. We have tested no fluoride, whose gap may be several eV too narrow.", "r²SCAN+U can choose the wrong magnetic order, or give one to a crystal that really has none.", "With a U, an order of the d orbitals can distort a crystal far more than it really does."], "caution": "Some of these results are doubtful; see the notes after them.", "structure": {"cell": {"a": 7.308, "b": 7.479, "c": 7.485, "alpha": 60.04, "beta": 65.3, "gamma": 65.28}, "sites": [["Cs", "1a", 0, 0, 0], ["K", "2i", 0.0892, 0.676, 0.6734], ["V", "1d", 0.5, 0, 0], ["V", "1e", 0.5, 0.5, 0], ["V", "1f", 0.5, 0, 0.5], ["F", "2i", 0.2128, 0.028, 0.5557], ["F", "2i", 0.2138, 0.5556, 0.0266], ["F", "2i", 0.2261, 0.122, 0.1252], ["F", "2i", 0.427, 0.1014, 0.7349], ["F", "2i", 0.4277, 0.7246, 0.0994], ["F", "2i", 0.4648, 0.297, 0.3071]], "relaxed_in": "r²SCAN+U (U = 1 eV on V)", "starting_structure": "a calculated one from the Alexandria database"}, "values": {"curie_temperature_K": 4.8, "mean_field_temperature_K": 19, "curie_weiss_temperature_K": 16, "model_keeps_the_order": true, "magnon_bandwidth_meV": 11, "mean_spins_with_what_they_induce_μB": {"V2": 2.0, "V3": 2.0, "V1": 2.0}, "chief_couplings": [{"pair": "V2–V1", "distance_Å": 3.74, "neighbours": 2, "J_meV": 1.22}, {"pair": "V3–V1", "distance_Å": 3.74, "neighbours": 2, "J_meV": -0.45}, {"pair": "V2–V3", "distance_Å": 3.74, "neighbours": 2, "J_meV": 2.32}, {"pair": "V1–V1", "distance_Å": 7.48, "neighbours": 2, "J_meV": 0.08}, {"pair": "V2–V2", "distance_Å": 7.48, "neighbours": 2, "J_meV": 0.08}]}, "ground_state": {"method": "r²SCAN+U", "program": "dft", "energy_above_hull_meV_per_atom": 45, "magnetic_order": "ferromagnetic", "kind_of_order_is_decided_in_this_method": false}, "notes_on_the_results": {"notes": ["They are fitted to E = −Σ J e·e over pairs of unit vectors, so a positive J favours parallel spins. There are 16 couplings, out to 7.5 Å, which take in those of longer bonds. Of the couplings, 11 are too small to tell from none, and taken as none. The fit has no separate term for 5 bonds within that reach, the shortest at 7.48 Å, so their couplings are either missing or taken in by others. The fit misses the energies by 0.02 meV per spin, where those energies span 4.8 meV per spin.", "All of one atom's couplings add up to: V2 +7.23, V3 +3.74, V1 +1.71 meV.", "In the model this order is stable against every small turn, so no spiral, canting or other order lies lower.", "In one direction its order has next to no stiffness, since its layers or chains are hardly coupled or since couplings cancel, and a lone layer or chain of such spins never quite orders. So the Monte Carlo's figure is only an estimate: the temperature at which the order spreads across the finite sample that was simulated, or across one of its layers. Whether and where the real crystal orders would depend on its anisotropy and on quantum fluctuations, which are left out.", "The magnons are from linear spin-wave theory without anisotropy, and some spins twist almost freely, at least in one direction, so no stiffness is given for the long waves.", "The remaining notes are on the crystal's structure and ground state.", "The crystal's relaxation moved far from the starting structure.", "The crystal's relaxation began in space group R-3m with 18 atoms in the primitive cell, and didn't keep that symmetry.", "The magnetic order is undecided, since an order that lay near or below parallel spins in rougher runs has no final run on this structure."]}, "run_times": {"this_property": ["r²SCAN+U single point, 25 runs (spin-polarised): from 11 s (18 atoms, 36 k-points) to 76 s (36 atoms, 18 k-points) on 16 vCPUs, summing to 15 min.", "UppASD, classical Heisenberg Monte Carlo temperature scan with the model's ground state and spin waves (3 spins and 8 couplings per cell, supercells of some thousands of spins): 24 s on 16 vCPUs (Intel Xeon).", "Together these used 4.0 vCPU-hours."]}}